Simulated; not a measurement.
{"material": "amorphous SiO₂/largely crystalline HfO₂ with an oxide layer of 75% Gd and 25% Dy", "family": "dipole layers between amorphous silica and largely crystalline hafnia", "design": {"dopant": "Dy", "codopant": "Gd", "share": 75}, "added_cations_1e14_per_cm2": {"Dy": 1.81, "Gd": 5.44}, "method": "Learned potentials made this structure. NEP89 quenched the two films, and PET-MAD relaxed them, and then, with every mass set to 25 u, melted the middle of the stack at 5000 K, held it at 3200 K for 4.5 ps, cooled it to 1400 K in 9 ps and then to 100 K, and relaxed it. r²SCAN in VASP at 420 eV (PAW, Γ point, dipole correction) then relaxed it for up to 12 steps, towards 0.12 eV/Å. Atoms tagged 0 stayed where the potentials put them, and those tagged 2 moved as one body. A threshold shift is the vacuum step of a blank, which is the same stack with a layer of HfO₂, less this stack's. The learned potential is poor for open 4f shells, so it melted Y in place of Dy, and only the DFT relaxation tells the two apart. There Dy is trivalent, with its 4f electrons held in the core, so their levels are left out of the gap. The learned potential is poor for open 4f shells, so it melted Y in place of Gd, and only the DFT relaxation tells the two apart. There Gd is trivalent, with its 4f electrons held in the core, so their levels are left out of the gap. Our DFT code has no PAW file of Eu, Gd or Yb with 4f in the core, so VASP calculated these cells. The undoped ones are our DFT code's.", "check_against_measurements": "This method missed its check: for six elements, differences between mean shifts were 0.32 V off, where 0.25 was allowed and predicting no change gives 0.44. That supports a large change's direction, and not its size. The other quantities are unchecked. Measured with Dy alone, in other stacks: about −0.25 V from a 1 nm cap, of which an unknown share reached the interface (Van Elshocht et al., Journal of Vacuum Science and Technology B 27, 209, 2009). Measured with Gd alone, in other stacks: about −0.35 V from a cap of unknown dose, though +0.11 V without the gate's silicon overlayer (Caraveo-Frescas et al., Applied Physics Letters, 2012).", "limits": "There is no silicon channel, gate metal or fixed charge, and the layer was put at the interface by hand. The potentials have no explicit long-range electrostatics. PET-MAD's energies favour large dipoles more than r²SCAN's do, so it probably exaggerates differences between layers. The slab's free faces can set its gap. The melt's height is fixed by an assumed volume for each oxide, which the added thickness mostly repeats.", "note": "This is one small glass. Its step scatters from glass to glass by 0.6 to 1.2 V, depending on the layer, so only the mean of many is a prediction. A state's shares are of its weight inside VASP's PAW spheres, and another division would give other shares.", "caution": "Some of these results are doubtful; see the notes after them.", "zero_of_the_shifts": "The blank only adds HfO₂ to HfO₂, which should shift nothing, yet its vacuum step lies 0.26 ± 0.05 V from that of the stack with no layer, for an unknown cause. So the zero of these shifts is unsure by about that much, and those from the blank were mostly more negative than the measured ones.", "threshold_shift_of_all_cells_V": {"mean": -0.475, "standard_error": 0.069, "cells": 128, "mean_from_the_stack_with_no_layer": -0.21}, "r2SCAN": {"vacuum_step_hafnia_less_silica_eV": -0.791, "slab_gap_eV": 4.013, "highest_filled_state_shares": {"O": 0.94, "Si": 0.0, "Hf": 0.06, "Gd": 0.0, "Dy": 0.0}, "lowest_empty_state_shares": {"O": 0.2, "Si": 0.01, "Hf": 0.59, "Gd": 0.14, "Dy": 0.06}, "threshold_shift_V": -0.597, "largest_force_left_eV_per_angstrom": 0.088, "dopants": {"Dy": {"effective_coordination_number": 5.07, "oxygen_bond_angstrom": 2.269, "share_of_its_oxygens_on_Si": 0.27, "share_of_its_oxygens_on_Hf": 0.82}, "Gd": {"effective_coordination_number": 5.88, "oxygen_bond_angstrom": 2.335, "share_of_its_oxygens_on_Si": 0.68, "share_of_its_oxygens_on_Hf": 0.39}}, "Si_O_Si_bridges": 39, "oxygens_on_one_Si": 18, "O_O_bonds": 0}, "structure_from_the_learned_potentials": {"cell_angstrom": [10.5, 10.5, 29.0], "elements": "O O O Si O O Si Si O O O O O O Si O O Si Si O O O Si O O Si Si Si Si O O O Si Si O O O O O O O O O Si O Si O O O O O O Si Si Si O Si O Si O Si O O Si O Si Si O O O O O O O Hf O O O Hf O O O Hf O O O O Hf Hf Hf O Hf Hf Hf O Hf Hf O Hf O Hf Hf O O O Hf Hf O O O O O Hf O O O Hf O O O Hf Hf O Hf O Hf Hf O O O O O O O O O Hf O O O O O O O Gd O O O O O O O Gd Gd Dy O O Gd O Gd O Gd O Dy", "tags": "00101011101100111000011000001111010101111000110011001100011111110000110021212221121112122211212111211121221221111212221222212111111222112222121211111111111111111111", "positions_angstrom": [[1.993, 1.491, 8.794], [4.124, 2.274, 7.397], [4.738, 7.938, 12.206], [9.264, 4.665, 5.872], [8.556, 8.91, 10.11], [5.684, 2.677, 5.365], [4.259, 9.665, 9.394], [3.79, 4.013, 11.162], [6.538, 6.9, 10.664], [8.797, 4.752, 7.427], [9.77, 7.919, 14.592], [0.727, 5.557, 9.267], [2.145, 7.383, 7.857], [10.11, 0.345, 8.549], [7.368, 5.505, 10.695], [9.312, 9.984, 12.525], [3.316, 3.546, 9.692], [0.971, 0.713, 7.786], [4.201, 2.12, 5.791], [4.209, 0.537, 5.429], [8.827, 8.846, 5.882], [1.377, 6.628, 12.589], [8.732, 10.22, 9.171], [0.707, 1.694, 6.504], [6.186, 9.282, 5.862], [2.077, 8.446, 6.624], [9.853, 7.606, 6.192], [4.667, 9.713, 6.25], [4.815, 1.158, 11.727], [4.583, 8.074, 9.614], [7.888, 7.713, 12.892], [6.849, 4.666, 9.34], [0.854, 7.152, 8.822], [1.399, 1.672, 15.776], [7.365, 2.613, 7.496], [7.357, 4.668, 12.027], [4.688, 10.034, 7.838], [2.762, 9.837, 10.028], [9.168, 3.569, 9.494], [0.78, 8.087, 10.075], [1.637, 9.294, 12.569], [10.065, 7.369, 7.818], [2.804, 2.816, 5.218], [7.881, 3.848, 8.414], [0.371, 4.757, 14.018], [9.589, 0.891, 11.653], [1.689, 9.894, 7.229], [1.978, 3.761, 7.495], [0.112, 4.432, 11.552], [8.944, 6.016, 10.436], [3.549, 8.567, 5.949], [7.71, 10.076, 7.885], [4.929, 7.065, 10.859], [10.046, 4.815, 10.077], [2.926, 2.761, 8.364], [8.186, 3.61, 5.199], [1.425, 3.113, 6.11], [5.185, 0.176, 10.342], [1.224, 5.013, 12.642], [7.222, 8.251, 15.467], [8.193, 7.431, 14.458], [10.287, 1.357, 15.442], [0.664, 0.723, 11.167], [2.062, 10.404, 11.402], [9.304, 6.249, 5.456], [7.235, 2.443, 5.874], [7.643, 9.903, 6.275], [7.726, 0.898, 5.583], [8.482, 0.837, 10.406], [4.824, 2.808, 11.585], [0.268, 4.088, 5.539], [0.856, 7.983, 5.641], [8.38, 4.863, 23.748], [4.391, 8.279, 17.653], [1.836, 3.11, 23.372], [6.97, 1.366, 19.975], [8.378, 1.364, 23.744], [0.364, 10.111, 21.987], [9.751, 8.36, 22.273], [1.55, 2.928, 19.278], [9.5, 2.968, 18.015], [0.362, 3.112, 21.985], [2.823, 9.689, 16.607], [1.898, 3.165, 15.761], [3.978, 3.091, 17.753], [3.087, 10.118, 21.789], [1.74, 5.32, 17.373], [1.836, 10.111, 23.374], [1.837, 6.61, 23.368], [7.087, 6.611, 23.376], [4.196, 1.338, 20.082], [3.486, 3.163, 19.658], [4.502, 8.363, 22.27], [4.389, 9.926, 19.288], [3.131, 8.363, 23.74], [5.926, 9.297, 16.511], [8.539, 6.479, 19.539], [9.195, 0.2, 17.986], [7.083, 3.11, 23.373], [2.468, 9.676, 18.71], [8.052, 2.926, 19.683], [0.343, 4.38, 18.461], [0.688, 1.362, 23.8], [9.149, 8.395, 20.002], [3.131, 4.86, 23.739], [9.75, 1.361, 22.273], [8.074, 10.221, 19.614], [5.939, 8.365, 23.801], [5.612, 3.11, 21.982], [4.658, 8.189, 20.185], [9.556, 1.36, 20.224], [7.33, 4.782, 19.463], [8.574, 1.707, 16.583], [3.089, 6.613, 21.784], [5.941, 0.569, 12.688], [5.615, 6.613, 21.986], [4.498, 1.36, 22.273], [0.69, 4.864, 23.798], [6.417, 9.697, 18.56], [8.338, 10.112, 21.789], [7.086, 10.111, 23.373], [9.748, 4.862, 22.273], [8.381, 8.361, 23.746], [5.399, 2.094, 16.691], [0.69, 8.358, 23.799], [5.047, 6.633, 18.823], [3.448, 4.534, 16.165], [6.87, 0.641, 16.101], [5.038, 5.539, 17.115], [8.189, 5.874, 14.917], [6.939, 7.011, 18.403], [8.337, 6.611, 21.79], [0.365, 6.611, 21.979], [5.938, 4.861, 23.797], [2.157, 0.503, 14.918], [4.872, 3.359, 15.329], [4.502, 4.861, 22.268], [5.936, 1.361, 23.799], [3.084, 3.107, 21.785], [3.129, 1.363, 23.748], [4.333, 4.972, 19.981], [8.334, 3.115, 21.789], [3.246, 0.822, 12.048], [5.617, 10.112, 21.98], [10.002, 7.901, 11.684], [2.598, 4.192, 12.273], [6.966, 2.82, 17.698], [1.621, 0.927, 17.207], [2.855, 6.004, 14.941], [9.457, 5.856, 17.709], [9.892, 4.925, 20.127], [4.462, 0.357, 17.249], [3.159, 7.853, 13.732], [7.346, 5.005, 16.843], [0.792, 0.664, 19.117], [4.326, 9.127, 15.236], [8.139, 3.295, 15.471], [6.958, 9.369, 11.782], [9.362, 2.095, 12.634], [8.772, 3.956, 13.486], [4.345, 5.549, 10.949], [0.28, 9.886, 14.302], [1.61, 8.441, 15.564], [0.681, 6.342, 15.601]]}, "structure_after_r2SCAN": {"cell_angstrom": [10.5, 10.5, 29.0], "elements": "O O O Si O O Si Si O O O O O O Si O O Si Si O O O Si O O Si Si Si Si O O O Si Si O O O O O O O O O Si O Si O O O O O O Si Si Si O Si O Si O Si O O Si O Si Si O O O O O O O Hf O O O Hf O O O Hf O O O O Hf Hf Hf O Hf Hf Hf O Hf Hf O Hf O Hf Hf O O O Hf Hf O O O O O Hf O O O Hf O O O Hf Hf O Hf O Hf Hf O O O O O O O O O Hf O O O O O O O Gd O O O O O O O Gd Gd Dy O O Gd O Gd O Gd O Dy", "tags": "00101011101100111000011000001111010101111000110011001100011111110000110021212221121112122211212111211121221221111212221222212111111222112222121211111111111111111111", "positions_angstrom": [[1.993, 1.491, 8.794], [4.124, 2.274, 7.397], [4.818, 7.974, 12.118], [9.264, 4.665, 5.872], [8.592, 8.876, 10.083], [5.684, 2.677, 5.365], [4.271, 9.651, 9.375], [3.837, 3.999, 11.141], [6.57, 6.904, 10.6], [8.797, 4.752, 7.427], [9.889, 7.783, 14.461], [0.733, 5.559, 9.272], [2.145, 7.383, 7.857], [10.11, 0.345, 8.549], [7.372, 5.499, 10.678], [9.332, 9.944, 12.526], [3.342, 3.56, 9.672], [0.971, 0.713, 7.786], [4.201, 2.12, 5.791], [4.209, 0.537, 5.429], [8.827, 8.846, 5.882], [1.458, 6.57, 12.522], [8.74, 10.198, 9.161], [0.707, 1.694, 6.504], [6.186, 9.282, 5.862], [2.077, 8.446, 6.624], [9.853, 7.606, 6.192], [4.667, 9.713, 6.25], [4.829, 1.139, 11.698], [4.586, 8.05, 9.549], [7.913, 7.634, 12.854], [6.85, 4.668, 9.324], [0.854, 7.152, 8.822], [1.611, 1.617, 15.599], [7.365, 2.613, 7.496], [7.307, 4.659, 12.002], [4.688, 10.034, 7.838], [2.774, 9.82, 9.992], [9.176, 3.553, 9.482], [0.804, 8.106, 10.057], [1.676, 9.253, 12.517], [10.065, 7.369, 7.818], [2.804, 2.816, 5.218], [7.881, 3.848, 8.414], [0.453, 4.721, 14.009], [9.6, 0.84, 11.644], [1.689, 9.894, 7.229], [1.978, 3.761, 7.495], [0.158, 4.39, 11.536], [8.96, 5.975, 10.448], [3.549, 8.567, 5.949], [7.71, 10.076, 7.885], [4.964, 7.059, 10.792], [10.067, 4.786, 10.074], [2.926, 2.761, 8.364], [8.186, 3.61, 5.199], [1.425, 3.113, 6.11], [5.196, 0.152, 10.325], [1.288, 4.963, 12.622], [7.411, 8.226, 15.436], [8.291, 7.354, 14.4], [10.476, 1.369, 15.323], [0.669, 0.677, 11.146], [2.078, 10.38, 11.364], [9.304, 6.249, 5.456], [7.235, 2.443, 5.874], [7.643, 9.903, 6.275], [7.726, 0.898, 5.583], [8.479, 0.795, 10.411], [4.862, 2.784, 11.536], [0.268, 4.088, 5.539], [0.856, 7.983, 5.641], [8.582, 4.806, 23.563], [4.562, 8.272, 17.543], [2.037, 3.053, 23.187], [7.172, 1.262, 19.862], [8.579, 1.307, 23.558], [0.566, 10.054, 21.801], [9.952, 8.304, 22.088], [1.737, 2.855, 19.13], [9.683, 2.899, 17.862], [0.564, 3.056, 21.8], [2.999, 9.641, 16.493], [2.223, 3.063, 15.493], [4.181, 3.024, 17.591], [3.289, 10.061, 21.604], [1.948, 5.16, 17.257], [2.038, 10.054, 23.189], [2.038, 6.553, 23.182], [7.289, 6.554, 23.19], [4.389, 1.31, 19.91], [3.672, 3.117, 19.486], [4.704, 8.306, 22.085], [4.581, 9.908, 19.142], [3.332, 8.306, 23.555], [6.081, 9.276, 16.399], [8.755, 6.417, 19.362], [9.377, 0.142, 17.818], [7.285, 3.053, 23.187], [2.66, 9.658, 18.58], [8.242, 2.818, 19.532], [0.511, 4.295, 18.331], [0.889, 1.305, 23.615], [9.346, 8.331, 19.824], [3.332, 4.803, 23.553], [9.952, 1.304, 22.088], [8.279, 10.142, 19.451], [6.141, 8.308, 23.615], [5.814, 3.053, 21.797], [4.83, 8.176, 20.036], [9.738, 1.296, 20.046], [7.598, 4.687, 19.244], [8.75, 1.644, 16.452], [3.291, 6.556, 21.599], [5.935, 0.546, 12.679], [5.817, 6.556, 21.801], [4.699, 1.303, 22.087], [0.891, 4.807, 23.613], [6.602, 9.645, 18.415], [8.54, 10.054, 21.604], [7.287, 10.054, 23.187], [9.95, 4.805, 22.088], [8.582, 8.304, 23.561], [5.607, 2.034, 16.522], [0.891, 8.302, 23.614], [5.186, 6.623, 18.733], [3.641, 4.49, 16.035], [7.047, 0.584, 15.937], [5.132, 5.552, 17.033], [8.228, 5.811, 14.862], [7.086, 6.934, 18.353], [8.539, 6.554, 21.605], [0.566, 6.554, 21.793], [6.14, 4.804, 23.612], [2.313, 0.385, 14.781], [5.202, 3.443, 15.26], [4.703, 4.804, 22.083], [6.138, 1.304, 23.614], [3.285, 3.05, 21.6], [3.331, 1.306, 23.563], [4.533, 4.908, 19.828], [8.536, 3.058, 21.603], [3.248, 0.828, 11.989], [5.818, 10.055, 21.794], [10.056, 7.849, 11.71], [2.652, 4.134, 12.257], [7.133, 2.67, 17.613], [1.814, 0.908, 17.052], [2.962, 5.949, 14.854], [9.714, 5.824, 17.559], [10.1, 4.874, 19.978], [4.641, 0.326, 17.103], [3.244, 7.807, 13.655], [7.377, 4.909, 16.767], [1.016, 0.644, 18.968], [4.476, 9.063, 15.132], [8.241, 3.216, 15.396], [6.973, 9.327, 11.759], [9.382, 2.053, 12.609], [8.804, 3.944, 13.425], [4.371, 5.551, 10.946], [0.352, 9.815, 14.285], [1.718, 8.38, 15.559], [0.81, 6.288, 15.594]]}, "notes_on_the_results": {"known_limit": "Where our DFT code holds a lanthanide's 4f shell in the core, it uses pslibrary's PAW files with an added f projector. That projector was set by agreement with VASP, so a repeat in VASP isn't wholly independent. "}, "run_times": ["melt and quench of 2 cells with the learned potential PET-MAD, 64 runs (164 atoms): 1,963 to 4,196 s each on 4 vCPUs (AMD EPYC, Intel Xeon).", "r²SCAN relaxation in VASP, 128 runs (164 atoms): 984 to 3,728 s each on 16 vCPUs (AMD EPYC, Intel Xeon).", "HSE06 single point in VASP, 4 runs (164 atoms): 1,331 to 1,927 s each on 16 vCPUs (AMD EPYC, Intel Xeon)."]}